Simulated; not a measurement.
{"formula": "FeCrO2Cl2", "space_group": "Pmm2", "property": "Bader charges", "method": {"name": "r²SCAN+U+rVV10 (U = 2.5 eV on Fe and 1 eV on Cr), with Bader's analysis of the density", "program": "our DFT code", "known_error": "In our tests on over 100 crystals, our DFT code's and VASP's mean charges of an element differed by 0.01 e in the median, and by about 0.3 e at most, in perchlorates, where our DFT code's match a calculation with all the electrons."}, "notes": ["A Bader charge is not an oxidation state: in a salt it's usually smaller, and in an alloy it also counts how the atoms share the space.", "Our own script averages the atoms' charges, and gives any maximum of the density on a bond between two like atoms of a non-metal or metalloid to those atoms.", "The remaining notes are on the crystal's structure and ground state.", "In our tests on oxides, the gap in r²SCAN with a U missed measured ones by 0.5 eV on average, and was about as often too wide as too narrow.", "r²SCAN+U+rVV10 can choose the wrong magnetic order, or give one to a crystal that really has none."], "values": {"mean_charges_e": {"Fe": 1.84, "Cr": 1.81, "O": -1.24, "Cl": -0.58}, "mean_basin_volumes_Å3": {"Fe": 8.2, "Cr": 8.3, "O": 12.1, "Cl": 28.0}}, "structure": {"cell": {"a": 3.242, "b": 3.84, "c": 7.769}, "sites": [["Fe", "1a", 0, 0, 0], ["Cr", "1d", 0.5, 0.5, 0.2223], ["O", "1b", 0, 0.5, 0.063], ["O", "1c", 0.5, 0, 0.165], ["Cl", "1b", 0, 0.5, 0.4379], ["Cl", "1c", 0.5, 0, 0.7775]], "relaxed_in": "r²SCAN+U+rVV10 (U = 2.5 eV on Fe and 1 eV on Cr)", "starting_structure": "a calculated one from the Open Quantum Materials Database"}, "ground_state": {"method": "r²SCAN+U+rVV10", "program": "our DFT code", "energy_above_hull_meV_per_atom": 28, "magnetic_order": "ferrimagnetic"}, "run_times": {"this_property": ["Our DFT code, r²SCAN+U+rVV10 single point with Bader charges (24 atoms, 96 k-points, spin-polarised): 64 s on 16 vCPUs (Intel Xeon)."]}}